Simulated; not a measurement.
{"formula": "KMnO4", "space_group": "Pnma", "property": "refractive index and optical absorption", "method": {"name": "r²SCAN by independent particles, moved to HSE06's gap, without excitons, local fields, phonons or spin–orbit coupling", "program": "dft", "known_error": "In our tests on 54 crystals with direct gaps over 1.2 eV, it missed the refractive index measured below the gap by 3% on average, while Abbe numbers were about a quarter too high, and absorption near the edge was often only half the measured."}, "notes": ["The onsets share the error of HSE06's gap. In our tests on eight compounds of Cr, Fe, Co or Ni without moments, HSE06's gap was always wider than the measured one, by 0.5 to 2.3 eV, about as much as it lay above plain r²SCAN's.", "Coordinates of k are in the reciprocal axes of the conventional cell.", "The remaining notes are on the crystal's structure and ground state.", "The gap in r²SCAN is typically 20 to 30% too narrow, by our tests."], "values": {"refractive_index_at_long_wavelengths": 2.06, "electronic_permittivity": 4.23, "refractive_index_at_589_nm": 2.2, "refractive_index_at_589_nm_by_polarisation": {"along a": 2.2, "along b": 2.2, "along c": 2.21}, "birefringence_at_long_wavelengths": 0.008, "birefringence_at_589_nm": 0.01, "abbe_number": 8.5, "onset_of_direct_absorption_at_1_per_μm_eV": 3.36, "onset_above_band_gap_eV": 0.04, "onset_of_direct_absorption_at_10_per_μm_eV": 3.42, "direct_absorption_at_589_nm_per_μm": 0, "efficiency_of_an_ideal_solar_cell_0.5_μm_thick_by_direct_absorption_percent": 1.9}, "measured": ["Measured: refractive index 1.59 (orthorhombic, at 589 nm, 298 K, anisotropic crystal).", "Measured: refractive index 1.59 (orthorhombic, H0_2, at 589 nm)."], "structure": {"cell": {"a": 9.041, "b": 5.645, "c": 7.362}, "sites": [["K", "4c", 0.1817, 0.25, 0.1571], ["Mn", "4c", 0.0625, 0.25, 0.6925], ["O", "4c", 0.1869, 0.25, 0.5394], ["O", "4c", 0.4025, 0.25, 0.8973], ["O", "8d", 0.081, 0.0192, 0.8164]], "relaxed_in": "r²SCAN", "starting_structure": "a measured one from the Crystallography Open Database"}, "ground_state": {"method": "r²SCAN", "program": "dft", "energy_above_hull_meV_per_atom": 25, "magnetic_order": "none"}, "notes_on_the_results": {"notes": ["Every transition is moved up by 1.07 eV, which makes the least direct gap 3.35 eV, as in HSE06. The band gap in HSE06 is 3.32 eV, and without phonons nothing is absorbed between the two.", "The transition across r²SCAN's least direct gap, at a point near k = (0, 0, 0.25), is forbidden or nearly so: its Kane energy 2|p|²/m is under 0.01 eV. No transition at that point up to 3.0 eV higher has a mean Kane energy of 1 eV. But absorption is strong just above that gap, so the transition across the least direct gap doesn't describe the edge.", "The polarisations' onsets lie close together: their spread, from where one reaches 1 per μm to where all do, is 0.07 eV.", "Up to 10 eV, the mean ε₂, smoothed, has 5 peaks, of which the lowest in energy and the most prominent are 9.2 at 3.8 eV, 5.4 at 5.8 eV, 7.9 at 7.7 eV and 3.4 at 9.7 eV."]}, "run_times": {"this_property": ["HSE06 single point with band energies (24 atoms, 36 k-points, bands at 9 k-points): 56 s on 16 vCPUs (AMD EPYC).", "r²SCAN single point with independent-particle optics, 2 runs (24 atoms, 54 k-points): 37 s (1 k-point for the optics, 56 empty bands) and 10 min (98 empty bands) on 4 vCPUs (AMD EPYC).", "Together these used 58 vCPU-minutes."]}}